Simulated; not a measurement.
{"formula": "Ti4N3", "space_group": "R-3m", "property": "shifts of the vibrations at Γ with pressure", "method": {"name": "harmonic modes at Γ, from force constants by perturbation theory in r²SCAN, in cells with 2% less and more volume, with the shape and atoms relaxed", "program": "The DFT code, with our own scripts for the modes and their slopes", "known_error": "In our only test on a metal, Sb, the slope was nearly twice the measured one, while in 14 insulators without moments, half of 62 measured slopes, all under 10 cm⁻¹ per GPa, were met within 0.4."}, "notes": ["A Grüneisen parameter is −d ln ν/d ln V, and a slope is that times the frequency over the bulk modulus, both at zero pressure and 0 K.", "In our tests, two codes' Grüneisen parameters differed by up to 0.15 for lines above 170 cm⁻¹, and mostly by up to 0.4 for those from 90 to 150, and none under 90 was compared. For a line near 90 cm⁻¹ that pressure softens fast, they were −5.9 and −4.4.", "In our tests on 20 non-magnetic metals in r²SCAN, 1.5 times the k-points along each axis changed the highest line's Grüneisen parameter by 3% or less in 18, and by 10 and 14% in the other two.", "The k-points can move a metal's low modes far: in our tests a denser mesh raised one by half in one metal, and made a large imaginary one real in another."], "caution": "Some of these results are doubtful; see the notes after them.", "values": {"highest_mode_slope_cm-1_per_GPa": 3.5, "highest_mode_gruneisen_parameter": 1.41, "least_gruneisen_parameter_of_modes_from_50_cm-1": 0.6, "modes": [{"frequency_cm-1": 127, "symmetry": "Eg", "allowed_in": "Raman", "gruneisen_parameter": 0.6, "slope_cm-1_per_GPa": 0.3, "kinetic_energy_and_motion": "Ti 89%"}, {"frequency_cm-1": 193, "symmetry": "Eu", "allowed_in": "infrared", "gruneisen_parameter": 1.74, "slope_cm-1_per_GPa": 1.4, "kinetic_energy_and_motion": "Ti 96%"}, {"frequency_cm-1": 222, "symmetry": "Eg", "allowed_in": "Raman", "gruneisen_parameter": 1.83, "slope_cm-1_per_GPa": 1.7, "kinetic_energy_and_motion": "Ti 99%"}, {"frequency_cm-1": 258, "symmetry": "A1g", "allowed_in": "Raman", "gruneisen_parameter": 2.12, "slope_cm-1_per_GPa": 2.3, "kinetic_energy_and_motion": "Ti 92%"}, {"frequency_cm-1": 315, "symmetry": "A2u", "allowed_in": "infrared", "gruneisen_parameter": 1.17, "slope_cm-1_per_GPa": 1.5, "kinetic_energy_and_motion": "Ti 96%"}, {"frequency_cm-1": 376, "symmetry": "A1g", "allowed_in": "Raman", "gruneisen_parameter": 1.45, "slope_cm-1_per_GPa": 2.3, "kinetic_energy_and_motion": "Ti 100%"}, {"frequency_cm-1": 512, "symmetry": "Eu", "allowed_in": "infrared", "gruneisen_parameter": 1.73, "slope_cm-1_per_GPa": 3.7, "kinetic_energy_and_motion": "N 88%; stretches Ti–N"}, {"frequency_cm-1": 543, "symmetry": "A1g", "allowed_in": "Raman", "gruneisen_parameter": 1.62, "slope_cm-1_per_GPa": 3.7, "kinetic_energy_and_motion": "N 92%; stretches Ti–N"}, {"frequency_cm-1": 554, "symmetry": "A2u", "allowed_in": "infrared", "gruneisen_parameter": 1.69, "slope_cm-1_per_GPa": 3.9, "kinetic_energy_and_motion": "N 82%, Ti 18%; stretches Ti–N"}, {"frequency_cm-1": 554, "symmetry": "Eu", "allowed_in": "infrared", "gruneisen_parameter": 1.53, "slope_cm-1_per_GPa": 3.5, "kinetic_energy_and_motion": "N 89%; stretches Ti–N"}, {"frequency_cm-1": 561, "symmetry": "Eg", "allowed_in": "Raman", "gruneisen_parameter": 1.47, "slope_cm-1_per_GPa": 3.4, "kinetic_energy_and_motion": "N 89%; stretches Ti–N"}, {"frequency_cm-1": 607, "symmetry": "A2u", "allowed_in": "infrared", "gruneisen_parameter": 1.41, "slope_cm-1_per_GPa": 3.5, "kinetic_energy_and_motion": "N 96%; stretches Ti–N"}], "bulk_modulus_GPa": 241, "percent_change_of_axes_for_1_percent_of_volume": {"a": 0.33, "c": 0.34}}, "structure": {"cell": {"a": 2.992, "c": 28.904}, "sites": [["Ti", "6c", 0, 0, 0.1251], ["Ti", "6c", 0, 0, 0.2903], ["N", "3a", 0, 0, 0], ["N", "6c", 0, 0, 0.4183]], "relaxed_in": "r²SCAN", "starting_structure": "a calculated one, made by putting other elements into a structure from the Materials Project or the Crystallography Open Database and relaxing it with the learned potential PET-OMat"}, "ground_state": {"method": "r²SCAN", "program": "dft", "energy_above_hull_meV_per_atom": 21, "magnetic_order": "none"}, "notes_on_the_results": {"notes": ["If it's really a metal, free electrons largely hide the infrared lines.", "A separate calculation of its harmonic spectrum, by frozen waves, found no imaginary mode at its own wavevectors.", "The remaining notes are on the crystal's structure and ground state.", "Another structure of this formula, one from Alexandria in space group Cmmm, lies 7 meV per atom below the crystal."]}, "run_times": {"this_property": ["r²SCAN relaxation in a fixed cell, 5 runs (7 atoms, 1,352 k-points): from 6 s to 23 s (both of those: 4 steps) on 16 vCPUs, summing to 56 s.", "r²SCAN DFPT Γ-point phonons with their ground state, 3 runs (7 atoms, 1,352 k-points): 13 min each on 16 vCPUs (Intel Xeon), summing to 39 min.", "Together these used 11 vCPU-hours."]}}